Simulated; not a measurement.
{"property": "binding of a point defect to a dislocation", "host": "ZnSe", "host_structure": "zinc-blende", "dislocation": "perfect screw dislocation", "burgers_vector": "1/2⟨110⟩, 4.01 Å long", "line": "⟨110⟩", "form": "another bonding, which relaxed from the start 'glide set, reconstructed with a double period'", "defect": "Se vacancy", "series": ["Substitutes for Se, and its vacancy, at the perfect screw dislocation (glide set) in ZnSe, by defect", "Se vacancy at the dislocations of ZnSe, by dislocation"], "definition": "The defect's energy in the perfect crystal less that at its best place found at the core, each over the same cell without it, so that a positive value means attraction. The defect is defined by the atoms added and removed, and may take any shape. The main value has the Fermi level at the middle of each method's own gap, and on each side the charge that HSE06 makes stable there, among those found. The cores' own bands keep their filling.", "cell": "A periodic cell of 576 atoms, 16.0 Å long along the line, has two straight dislocations of opposite sign. Each lies 20 Å from the nearest other, and the cell was strained to cancel its mean stress, except along the line. They were begun undissociated, and the cell is too small for widely split partials. One dislocation takes the defect.", "method": "Plane-wave PAW DFT in our DFT code, at 0 K, with no vibrations or spin–orbit coupling. Every run has a cutoff of 330 eV (the middle of its fade, and below the program's default for many elements), with our DFT code's larger frozen core for Se, and Gaussian smearing of 0.01 eV. r²SCAN relaxed the structures, at its own lattice. The values in HSE06 and a dielectric-dependent r²SCAN hybrid (15.6% exact exchange, which is 1/ε∞ in r²SCAN) are single points on those. Each supercell's energy follows our DFT code's search for lower electronic states, magnetic ones included. The reference is a perfect supercell of 576 atoms with the same length along the line. Forces are under 0.02 eV/Å, at the k-point (¼, ¼, ¼). Charged cells have Kumagai and Oba's correction, with r²SCAN's static permittivity (a mean of 9.5), and the two cells are aligned by the potential at the atoms farthest from the cores. A charge counts only where our own test finds its carriers bound to the defect, and not spread through the cell or along a core. A carrier that only a hybrid's own relaxation would trap is missed.", "search": "At the core the learned potential PET-MAD made 56 relaxations, from unlike sites and from random leaps. At each charge of the main search another learned potential relaxed 36 starts. In 92 more in all, a neighbour had filled the vacancy. DFT relaxed 32 structures: the lowest of those and some sites picked for their strain or bonding, and at other charges its own lowest and some with a bond opened. The perfect crystal was searched likewise, with 14 in DFT.", "known_errors": "This kind of calculation missed its small check against measurements. In Si, r²SCAN binds neutral O 44% and neutral B 90% more strongly than measured, and neutral Au 53% more weakly, though measurements average over sites. A weaker check of sites, mostly against images of nitride alloys, passed with 9 of 10: in eight cases in GaN, AlN and diamond (four from one experiment) r²SCAN puts the solute on the observed side of the core, as its size alone would, and in GaN it picks the dislocation that gathers more Al, but not the one that gathers more Mg. Binding energies in other hosts, and the charge levels, are unchecked. In 15 repeats, a cell with 1.8 times the atoms changed r²SCAN's binding by 0.025 eV (3%) on average, and by up to 0.08 eV (20%) for a charged dopant in GaAs. In 5, a longer line changed it by 0.016 eV (1%) on average. In 29 random cases, two searches from different seeds, one twice as wide and neither with exchanges of atoms, gave main values within 0.05 eV in 25. For a vacancy and an interstitial in SiC they differed by 0.6 and 0.7 eV (19 and 66%). In 6 cases the energy at some charge differed by over 0.1 eV, so the other charges and the levels are less sure. On 67 bindings in 14 semiconductors, r²SCAN in VASP differed by 0.024 eV (2%) on average, and at most by 0.18 eV (43%), for Cu in InP. That leaves out five in which VASP ended in another spin state, and those in which it gave no value. In 58 tests of r²SCAN, PBEsol and RPBE on small cells, these settings gave forces within 0.5% of those at 600 eV with the default cores.", "doubts": ["Some of these results are doubtful; see the notes after them."], "charge": {"at_the_core": 2, "in_the_perfect_crystal": 2}, "binding_energy_eV": {"r²SCAN": 1.3, "HSE06": 1.33, "dielectric-dependent r²SCAN hybrid": 1.34}, "agreement": "All find attraction. They span 0.04 eV, or 3% of their mean size.", "by_charge": {"+2": {"r²SCAN at the core": "3 Zn + 2 Se at 2.97–3.56 Å from the defect's middle, 0.0 μB", "r²SCAN in the perfect crystal": "4 Zn at 3.08–3.09 Å from the defect's middle, 0.0 μB", "binding_eV": {"r²SCAN": 1.3, "HSE06": 1.33}}, "+1": {"r²SCAN at the core": "2 Zn at 1.93–2.45 Å from the defect's middle, 1.0 μB", "r²SCAN in the perfect crystal": "not calculated"}, "0": {"r²SCAN at the core": "2 Zn at 1.15–2.06 Å from the defect's middle, 0.0 μB", "r²SCAN in the perfect crystal": "3 Zn at 1.84–1.86 Å from the defect's middle, 0.0 μB", "binding_eV": {"r²SCAN": 1.48, "HSE06": 1.45}}, "−1": {"r²SCAN at the core": "1 Zn + 2 Se at 1.52–2.23 Å from the defect's middle, 1.0 μB, but not stable while the clean core is neutral, so the core itself may hold these carriers", "r²SCAN in the perfect crystal": "4 Zn at 1.87–1.93 Å from the defect's middle, 1.0 μB, and metastable, as freeing carriers to a band gains 0.16 eV"}, "−2": {"r²SCAN at the core": "3 Zn at 1.13–2.15 Å from the defect's middle, 0.0 μB, but not stable while the clean core is neutral, so the core itself may hold these carriers", "r²SCAN in the perfect crystal": "4 Zn at 1.84–1.99 Å from the defect's middle, 0.0 μB, and metastable, as freeing carriers to a band gains 0.14 eV"}}, "charge_levels": {"about": "Transitions between the charges that count, in eV above the perfect crystal's valence edge, so with no shallow, hydrogen-like ones. HSE06 has only the charges that r²SCAN makes stable in or near its gap, at the core or in the crystal. The core's are given only within the window in which the clean core stays neutral, as judged by the clean array's bands and by opening or forming a bond to trap two carriers, with like trials of one. Here it's narrowed by a deeper trap, which separate runs found by relaxing a guest's charged form without the guest.", "r²SCAN": {"crystal's_gap": 1.88, "in_the_perfect_crystal": {"+2/0": 1.04}, "window": [0.12, 1.77], "at_the_core": {"+2/0": 0.95}, "binding_eV_with_the_Fermi_level_at_the_window's_ends": [1.3, 1.48]}, "HSE06": {"crystal's_gap": 2.42, "in_the_perfect_crystal": {"+2/0": 1.4}, "window": [0.4, 2.31], "at_the_core": {"+2/0": 1.34}, "binding_eV_with_the_Fermi_level_at_the_window's_ends": [1.33, 1.5]}}, "by_place": {"about": "r²SCAN's binding at each unlike place that it relaxed, with the charge 0 there and in the perfect crystal. It leaves out 2 where the defect didn't hold that charge or the other dislocation changed, which may be lower.", "columns": ["x from the core's middle (Å)", "y", "the clean site's volume (% over the crystal's)", "nearest atoms", "binding (eV)"], "rows": [[0.5, -0.6, 8.6, "2 Zn at 1.15–2.06 Å from the defect's middle", 1.48], [2.0, 2.4, 2.0, "2 Zn + 1 Se at 1.11–2.62 Å from the defect's middle", 1.45], [-10.2, 9.2, 0.2, "2 Zn at 1.76–1.77 Å from the defect's middle", 0.03, "between the dislocations"]]}, "structures_in_r²SCAN": {"about": "Of the main states. Atoms are given in Å from the middle of the defect, with z along the line, and at the core y normal to {111}. The crystal's nearest neighbours are 2.45 Å apart.", "clean_core": {"period_ang": 4.01, "in_8.01_ang_of_line": {"rings_of_3_4_5_or_7_atoms": {}, "atoms_without_their_four_usual_neighbours": {"Se bonded to 3 Zn": 2, "Zn bonded to 3 Se": 2}}, "shortest_and_longest_bonds_ang": {"Zn–Se": [2.31, 2.59]}, "least_and_greatest_bond_angle_deg": [86, 135]}, "at_the_core": {"ang_from_the_core's_middle": 4.0, "clean_site's_Voronoi_volume_percent_over_the_crystal's": -2.4, "clean_site's_neighbours": {"Zn": 4}, "electron's_potential_energy_at_the_clean_site_over_the_far_atoms'_eV": 0.25, "nearest_atoms": "3 Zn + 2 Se at 2.97–3.56 Å from the defect's middle", "ang_off_its_site": 0.05, "host_atoms_that_moved_over_0.3_bonds": 4, "moment_added_to_the_cell_muB": 0.0, "charge_correction_eV": 0.32, "atoms": ["Zn 2.77 1.06 0.15", "Zn 0.01 -3.00 -0.54", "Se -3.09 0.12 0.86", "Se -1.24 2.88 -1.22", "Zn -1.95 0.91 2.84", "Se 1.20 -3.20 1.53", "Zn -1.54 1.51 -3.19", "Se 0.09 0.02 3.86", "Se 3.37 0.00 -1.92", "Se 2.08 3.30 0.59", "Se -2.34 -3.15 -0.92", "Se 3.51 -0.01 2.13", "Se -0.01 -0.09 -4.23", "Zn -3.41 -2.28 1.15", "Zn 0.02 -2.40 3.57", "Se 1.25 -3.32 -2.53", "Zn 0.91 4.01 -1.48"]}, "in_the_perfect_crystal": {"nearest_atoms": "4 Zn at 3.08–3.09 Å from the defect's middle", "ang_off_its_site": 0.0, "host_atoms_that_moved_over_0.3_bonds": 0, "moment_added_to_the_cell_muB": 0.0, "charge_correction_eV": 0.32, "atoms": ["Zn -1.45 1.02 2.51", "Zn -1.46 1.03 -2.51", "Zn 0.00 -3.08 0.01", "Zn 2.91 1.03 0.00", "Se 0.03 -0.02 4.04", "Se 0.03 -0.02 -4.04", "Se -1.16 3.32 2.00", "Se -1.15 3.32 -2.00", "Se 2.31 3.32 0.00", "Se -3.52 -0.02 2.00", "Se 1.18 -3.28 -2.04", "Se -2.36 -3.28 0.00", "Se -3.52 -0.02 -2.00", "Se 3.49 -0.02 -2.04", "Se 3.49 -0.02 2.04", "Se 1.18 -3.29 2.05"]}}, "notes_on_the_results": {"doubts": ["Atoms over two bonds from the defect moved by up to 0.8 Å, so the core has shifted or been rebuilt, and the value holds for one defect in each 16 Å of line."]}, "run_times": ["r²SCAN relaxation of the host alone in the dipole's cell, with a search for lower electronic states, in our DFT code (576 atoms): 44 s on one H100.", "a search of a defect's sites and shapes, with the learned potential PET-MAD, 2 runs (576 atoms): 179 to 450 s each on 16 vCPUs (AMD EPYC).", "r²SCAN relaxation of the defect in the dipole's cell, with a search for lower electronic states, in our DFT code, 32 runs (575 atoms): 40 to 167 s each on one H100.", "relaxations with a learned potential, and not DFT, 15 runs (575 atoms): 5 to 13 s each on one shared H100.", "HSE06 single point of the defect in the dipole's cell, with a search for lower electronic states, in our DFT code, 3 runs (575 atoms): 97 to 101 s each on one H100.", "HSE06 single point of the host alone in the dipole's cell, with a search for lower electronic states, in our DFT code (576 atoms): 98 s on one H100.", "r²SCAN relaxation of carriers that the clean core traps, in the dipole's cell, with a search for lower electronic states, in our DFT code, 8 runs (576 atoms): 47 to 140 s each on one H100.", "dielectric-dependent r²SCAN hybrid single point of the defect in the dipole's cell, with a search for lower electronic states, in our DFT code (575 atoms): 135 s on one H100.", "dielectric-dependent r²SCAN hybrid single point of the host alone in the dipole's cell, with a search for lower electronic states, in our DFT code (576 atoms): 144 s on one H100.", "r²SCAN relaxation of the host alone in the perfect supercell, with a search for lower electronic states, in our DFT code (576 atoms): 46 s on one H100.", "r²SCAN relaxation of the defect in the perfect supercell, with a search for lower electronic states, in our DFT code, 14 runs (575 atoms): 42 to 122 s each on one H100.", "HSE06 single point of the defect in the perfect supercell, with a search for lower electronic states, in our DFT code, 3 runs (575 atoms): 98 to 101 s each on one H100.", "HSE06 single point of the host alone in the perfect supercell, with a search for lower electronic states, in our DFT code (576 atoms): 96 s on one H100.", "dielectric-dependent r²SCAN hybrid single point of the defect in the perfect supercell, with a search for lower electronic states, in our DFT code (575 atoms): 134 s on one H100.", "dielectric-dependent r²SCAN hybrid single point of the host alone in the perfect supercell, with a search for lower electronic states, in our DFT code (576 atoms): 143 s on one H100."]}